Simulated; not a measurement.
{"formula": "CsNpTiTe5", "space_group": "Pmma", "property": "relaxed structure and formation energy", "method": {"name": "r²SCAN+rVV10", "program": "dft", "known_error": "On compounds of Pa to Cm in our tests, with or without rVV10, it missed over 50 measured formation enthalpies by 0.07 to 0.08 eV per atom and 147 volumes by 2.2% on average."}, "notes": ["A learned potential took the relaxation's first steps, and DFT finished it. No distortion of lower symmetry was looked for, except any that an order of spins or orbitals brings, so the crystal may be unstable against one.", "The values with spin–orbit coupling rest on a further run, with no atom moved and the spins started along c. All the others leave it out. With Pa to Cm we haven't tested the coupling's effect on the formation energy against measurement, and it can differ much between functionals and between programs.", "The hull is built from a list of measured and predicted phases of these elements, in the same method. Most of those were relaxed by a learned potential and then loosely by DFT, which in a few left the potential's cell as it was.", "In our tests the cohesive energies of 22 transition metals missed by 0.4 eV per atom on average, and a compound carries its elements' errors in proportion.", "In our tests the cohesive energies of Th to Cm missed by up to 1 eV per atom.", "The states at the Fermi level are averaged over about 0.1 eV.", "A label such as Te1 counts that element's sites, in the structure's order.", "The formation energy is relative to bcc Cs, α-Np, ω-Ti (lower in r²SCAN+rVV10 than its usual form) and trigonal Te.", "Our list of phases has no other structure of this formula, so none was compared.", "A partly filled 5f shell has several states in r²SCAN, and a calculation can end in one that is up to 0.1 eV per atom above the lowest, with another gap and another ranking of the magnetic orders. In our tests, r²SCAN's volumes for metals with moments on uranium, plutonium or americium ran from 6% too small to 15% too large.", "The moments on neptunium are the spins alone, without the orbital moment, which opposes the spin and is usually as large or larger. The real moments on neptunium, and their order, may be quite different, and in many such metals they vanish.", "Neptunium has no stable isotope, so this crystal is radioactive.", "DFT can miss strong correlation in the 5f bands of neptunium, so the real states at the Fermi level may be quite different.", "r²SCAN+rVV10 can give a metal moments that are too large, or that the real one lacks, and can choose the wrong order."], "caution": "Some of these results are doubtful; see the notes after them.", "values": {"formation_energy_eV_per_atom": -1.058, "energy_above_hull_meV_per_atom": 0, "cohesive_energy_eV_per_atom": 3.95, "band_gap_eV": 0.0, "states_at_fermi_level_per_eV_per_atom": 0.31, "unenhanced_sommerfeld_coefficient_mJ_per_K2_per_mol_of_atoms": 0.73, "density_g_per_cm3": 6.44, "volume_Å3_per_atom": 34.05, "magnetic_order": "antiferromagnetic", "kind_of_order_is_decided_in_this_method": false, "net_moment_μB_per_formula_unit": 0.0, "formation_energy_with_spin_orbit_eV_per_atom": -1.042, "band_gap_with_spin_orbit_eV": 0.0, "states_at_fermi_level_with_spin_orbit_per_eV_per_atom": 0.34, "dimensions_of_bonding": 3, "is_polar": false, "nearest_neighbours_Å": {"Ti–Te": 2.77, "Te–Te": 3.07, "Np–Te": 3.15, "Cs–Te": 3.92}, "neighbours": {"Cs": "12 Te at 3.92 to 4.15 Å", "Np": "8 Te (2 at 3.15, 4 at 3.18 and 2 at 3.31 Å)", "Ti": "6 Te (4 at 2.77 and 2 at 2.78 Å) and 2 Ti at 3.07 Å [TiTe₆ octahedron]", "Te1": "2 Ti at 2.78 Å (67° apart), 2 Np at 3.31 Å and 2 Cs at 4.15 Å", "Te2": "2 Te at 3.07 Å, 2 Np at 3.18 Å and 2 Cs at 3.97 Å", "Te3": "2 Ti at 2.77 Å (67° apart), 1 Np at 3.15 Å and 3 Cs (2 at 3.92 and 1 at 4.04 Å)"}, "shortest_distances_of_other_pairs_Å": {"Np–Ti": 3.88}, "lowest_mixture_of_other_formulas": [{"formula": "Np2Te5", "space_group": "Cmcm", "share_of_atoms": 0.438, "formation_energy_eV_per_atom": -1.069, "structure_is_by_analogy": true}, {"formula": "Cs2TiTe3", "space_group": "Cmcm", "share_of_atoms": 0.375, "formation_energy_eV_per_atom": -1.151, "structure_is_by_analogy": true}, {"formula": "TiTe2", "space_group": "P-3m1", "share_of_atoms": 0.188, "formation_energy_eV_per_atom": -0.83, "structure_is_from": "the Materials Project"}], "energy_above_that_mixture_meV_per_atom": -3}, "structure": {"cell": {"a": 6.136, "b": 8.308, "c": 10.685}, "sites": [["Cs", "2e", 0.25, 0, 0.2135], ["Np", "2f", 0.25, 0.5, 0.6666], ["Ti", "2b", 0, 0.5, 0], ["Te", "2f", 0.25, 0.5, 0.2166], ["Te", "4h", 0, 0.2429, 0.5], ["Te", "4k", 0.25, 0.2583, 0.8936]], "relaxed_in": "r²SCAN+rVV10", "before_relaxation": {"source": "a guess, made by putting other elements into another crystal's structure, and relaxing or resizing it with learned potentials", "space_group": "Pmma", "cell": {"a": 6.153, "b": 8.689, "c": 10.672}, "sites": [["Cs", "2e", 0.25, 0, 0.2114], ["Np", "2f", 0.25, 0.5, 0.6651], ["Ti", "2b", 0, 0.5, 0], ["Te", "2f", 0.25, 0.5, 0.2162], ["Te", "4h", 0, 0.253, 0.5], ["Te", "4k", 0.25, 0.2683, 0.8913]]}}, "notes_on_the_results": {"notes": ["Through its 8 Te, Np shares faces with 2 Ti, edges with 2 Np, and corners with 2 Np and 2 Ti. Through its 6 Te, Ti shares faces with 2 Np and 2 Ti, and corners with 2 Np. That count leaves out Cs.", "The relaxed crystal is itself among the listed phases, one built by analogy with a form of CsUTiTe₅.", "The magnetic order is undecided, since the lowest states are too close to rank with confidence."]}, "run_times": {"relaxation_and_ground_state": ["The learned potential PET-OMat, first guess at the structure, which DFT may not use (16 atoms): 13 s on 4 vCPUs (AMD EPYC).", "r²SCAN+rVV10 single point (16 atoms, 24 k-points, spin-polarised): 10 min on 4 vCPUs (Intel Xeon).", "r²SCAN+rVV10 single point, 15 runs (spin-polarised): from 56 s (16 atoms, 96 k-points, light settings) to 15 min (32 atoms, 48 k-points, light settings) on 16 vCPUs (Intel Xeon), summing to 51 min.", "r²SCAN+rVV10 relaxation, 2 runs (16 atoms, spin-polarised): 6.0 min (160 k-points, 4 steps) and 7.3 min (72 k-points, 7 steps) on 16 vCPUs (Intel Xeon).", "r²SCAN+rVV10 single point with band energies (32 atoms, 80 k-points, bands at 96 k-points, spin-polarised): 10 min on 16 vCPUs (Intel Xeon).", "r²SCAN+rVV10 single point with density of states (32 atoms, 24 k-points, 192-point k-mesh for the density of states, spin-polarised): 4.4 min on 16 vCPUs (Intel Xeon).", "r²SCAN+rVV10+SOC single point with density of states (32 atoms, 24 k-points, 192-point k-mesh for the density of states): 2.4 h on 16 vCPUs (Intel Xeon).", "Together these used 60 vCPU-hours."]}}